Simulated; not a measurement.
{"series": "The ions of FeIₙ(CO)4, in the gas", "what_changes": "the number of I ligands, n", "about": "These values are gathered from the members' own records, and the series may have further members that aren't given here. A pair of members is compared in the methods that have both. The methods disagree on it if two put it in opposite orders, each by more than any stated margin, and it's otherwise too close to tell if one is within that margin. Signs are counted likewise. A percentage is null where the mean size is within the margin. Agreement between methods doesn't show that they're right.", "quantities": [{"quantity": "the vertical ionisation energy, in eV", "methods_and_checks": ["Single points in PySCF, in a triple-zeta basis with diffuse functions (quadruple zeta for CCSD(T)), on ωB97X-D3(BJ) structures, with a shared spin–orbit shift and, unless the value is vertical, zero-point energy. A member may never have been made. The check that follows covers only the members that are marked as within it. On 24 measured vertical ionisation energies of transition metals' compounds (d⁰ and d¹⁰ halides and oxides, metallocenes and two carbonyls), ωB97M-V is off by a mean of 0.22 eV (2.3%), which passes the limit of 5% that was set beforehand, as do its trends."], "members": [{"member": "Fe(CO)4", "note": "The methods disagree on the spin of Fe(CO)4: the singlet is lower in B2GP-PLYP-D3(BJ), by up to 1.11 eV. The relaxed Fe(CO)4 is taken as the triplet in every method. In the reference determinant of B2GP-PLYP-D3(BJ), Fe(CO)4 is a mixture of spins (⟨S²⟩ is 2.44, against 2.00 for a pure triplet), which makes B2GP-PLYP-D3(BJ) less sure.", "ωB97M-V": 7.89, "PBE0-D3(BJ)": 8.25, "r²SCAN-D4": 8.56, "B2GP-PLYP-D3(BJ)": 8.41, "CCSD(T)": 8.18}, {"member": "FeI(CO)4", "ωB97M-V": 8.06, "PBE0-D3(BJ)": 8.2, "r²SCAN-D4": 8.2, "B2GP-PLYP-D3(BJ)": 8.8}, {"member": "FeI2(CO)4", "note": "In the reference determinant of B2GP-PLYP-D3(BJ), FeI2(CO)4⁺ at the neutral's structure is a mixture of spins (⟨S²⟩ is 1.02, against 0.75 for a pure doublet), which makes B2GP-PLYP-D3(BJ) less sure.", "ωB97M-V": 8.73, "PBE0-D3(BJ)": 8.36, "r²SCAN-D4": 8.19, "B2GP-PLYP-D3(BJ)": 8.75}], "agreement": {"margin": 0.05, "all methods": {"on_each_member's_sign": {"agree": 3, "disagree": 0}, "on_each_pair's_order": {"agree": 0, "disagree": 2, "too_close_to_tell": 1}}, "PBE0-D3(BJ) against ωB97M-V": {"on_each_member's_sign": {"agree": 3, "disagree": 0}, "on_each_pair's_order": {"agree": 2, "disagree": 0, "too_close_to_tell": 1}, "mean_difference": 0.0433, "mean_absolute_difference_as_percent_of_the_mean_size": 3.5, "mean_absolute_difference_in_changes_between_members_as_percent_of_their_mean_size": 86.9}, "r²SCAN-D4 against ωB97M-V": {"on_each_member's_sign": {"agree": 3, "disagree": 0}, "on_each_pair's_order": {"agree": 0, "disagree": 2, "too_close_to_tell": 1}, "mean_difference": 0.09, "mean_absolute_difference_as_percent_of_the_mean_size": 5.5, "mean_absolute_difference_in_changes_between_members_as_percent_of_their_mean_size": 144.0}, "B2GP-PLYP-D3(BJ) against ωB97M-V": {"on_each_member's_sign": {"agree": 3, "disagree": 0}, "on_each_pair's_order": {"agree": 2, "disagree": 0, "too_close_to_tell": 1}, "mean_difference": 0.427, "mean_absolute_difference_as_percent_of_the_mean_size": 5.2, "mean_absolute_difference_in_changes_between_members_as_percent_of_their_mean_size": 85.7}}}, {"quantity": "the adiabatic ionisation energy, in eV", "methods_and_checks": ["Single points in PySCF, in a triple-zeta basis with diffuse functions (quadruple zeta for CCSD(T)), on ωB97X-D3(BJ) structures, with a shared spin–orbit shift and, unless the value is vertical, zero-point energy. A member may never have been made. Each ion has the lowest form that any start reached. Other isomers weren't searched for, and may lie lower. The check that follows covers only the members that are marked as within it. On 23 measured adiabatic ionisation energies of transition metals' compounds (small oxides, carbonyls, Cp compounds and three monofluorides), ωB97M-V is off by a mean of 0.22 eV (2.9%), which passes the limit of 5% that was set beforehand, as do its trends."], "members": [{"member": "Fe(CO)4", "note": "It's within the check. The methods disagree on the spin of Fe(CO)4: the singlet is lower in B2GP-PLYP-D3(BJ), by up to 1.11 eV. The relaxed Fe(CO)4 is taken as the triplet in every method. The methods disagree on the spin of Fe(CO)4⁺: the quartet is lower in ωB97M-V, by up to 0.05 eV. The relaxed Fe(CO)4⁺ is taken as the doublet in every method. Its own record has more doubts.", "ωB97M-V": 6.96, "PBE0-D3(BJ)": 7.29, "r²SCAN-D4": 7.74, "B2GP-PLYP-D3(BJ)": 7.56, "CCSD(T)": 7.44}, {"member": "FeI(CO)4", "ωB97M-V": 7.88, "PBE0-D3(BJ)": 8.1, "r²SCAN-D4": 8.21, "B2GP-PLYP-D3(BJ)": 8.76}, {"member": "FeI2(CO)4", "note": "FeI2(CO)4⁺ has 1 new I–I contact at a bonding distance (3.03 Å). So this value isn't comparable with an intact ion's.", "ωB97M-V": 8.17, "PBE0-D3(BJ)": 8.09, "r²SCAN-D4": 8.11, "B2GP-PLYP-D3(BJ)": 8.17}], "agreement": {"margin": 0.05, "all methods": {"on_each_member's_sign": {"agree": 3, "disagree": 0}, "on_each_pair's_order": {"agree": 2, "disagree": 1}}, "PBE0-D3(BJ) against ωB97M-V": {"on_each_member's_sign": {"agree": 3, "disagree": 0}, "on_each_pair's_order": {"agree": 2, "disagree": 0, "too_close_to_tell": 1}, "mean_difference": 0.157, "mean_absolute_difference_as_percent_of_the_mean_size": 2.7, "mean_absolute_difference_in_changes_between_members_as_percent_of_their_mean_size": 33.9}, "r²SCAN-D4 against ωB97M-V": {"on_each_member's_sign": {"agree": 3, "disagree": 0}, "on_each_pair's_order": {"agree": 2, "disagree": 1}, "mean_difference": 0.35, "mean_absolute_difference_as_percent_of_the_mean_size": 5.1, "mean_absolute_difference_in_changes_between_members_as_percent_of_their_mean_size": 69.4}, "B2GP-PLYP-D3(BJ) against ωB97M-V": {"on_each_member's_sign": {"agree": 3, "disagree": 0}, "on_each_pair's_order": {"agree": 2, "disagree": 1}, "mean_difference": 0.493, "mean_absolute_difference_as_percent_of_the_mean_size": 6.4, "mean_absolute_difference_in_changes_between_members_as_percent_of_their_mean_size": 72.7}}}, {"quantity": "the adiabatic electron affinity, in eV", "methods_and_checks": ["Single points in PySCF, in a triple-zeta basis with diffuse functions (quadruple zeta for CCSD(T)), on ωB97X-D3(BJ) structures, with a shared spin–orbit shift and, unless the value is vertical, zero-point energy. A member may never have been made. Each ion has the lowest form that any start reached. Other isomers weren't searched for, and may lie lower. The check that follows covers only the members that are marked as within it. On 36 measured adiabatic electron affinities of transition metals' compounds (mostly oxides and carbonyls, with only two halides), ωB97M-V is off by a mean of 0.20 eV (9.8%), which passes the limit of 12% that was set beforehand, as do its trends."], "members": [{"member": "Fe(CO)4", "note": "The methods disagree on the spin of Fe(CO)4: the singlet is lower in B2GP-PLYP-D3(BJ), by up to 1.11 eV. The relaxed Fe(CO)4 is taken as the triplet in every method. ωB97M-V is 0.45 eV from CCSD(T) for this value, so the main value is unsure. Its own record has more doubts.", "ωB97M-V": 1.92, "PBE0-D3(BJ)": 2.18, "r²SCAN-D4": 2.58, "B2GP-PLYP-D3(BJ)": 2.08, "CCSD(T)": 2.38}, {"member": "FeI(CO)4", "note": "The double hybrid lies 1.12 eV outside the other functionals' range for this value. Either side may be wrong, as where one determinant describes a species badly.", "ωB97M-V": 2.4, "PBE0-D3(BJ)": 2.59, "r²SCAN-D4": 2.92, "B2GP-PLYP-D3(BJ)": 4.04}, {"member": "FeI2(CO)4", "ωB97M-V": 2.38, "PBE0-D3(BJ)": 2.58, "r²SCAN-D4": 2.6, "B2GP-PLYP-D3(BJ)": 2.66}], "agreement": {"margin": 0.05, "all methods": {"on_each_member's_sign": {"agree": 3, "disagree": 0}, "on_each_pair's_order": {"agree": 1, "disagree": 0, "too_close_to_tell": 2}}, "PBE0-D3(BJ) against ωB97M-V": {"on_each_member's_sign": {"agree": 3, "disagree": 0}, "on_each_pair's_order": {"agree": 2, "disagree": 0, "too_close_to_tell": 1}, "mean_difference": 0.217, "mean_absolute_difference_as_percent_of_the_mean_size": 9.7, "mean_absolute_difference_in_changes_between_members_as_percent_of_their_mean_size": 14.6}, "r²SCAN-D4 against ωB97M-V": {"on_each_member's_sign": {"agree": 3, "disagree": 0}, "on_each_pair's_order": {"agree": 1, "disagree": 0, "too_close_to_tell": 2}, "mean_difference": 0.467, "mean_absolute_difference_as_percent_of_the_mean_size": 20.9, "mean_absolute_difference_in_changes_between_members_as_percent_of_their_mean_size": 91.7}, "B2GP-PLYP-D3(BJ) against ωB97M-V": {"on_each_member's_sign": {"agree": 3, "disagree": 0}, "on_each_pair's_order": {"agree": 2, "disagree": 0, "too_close_to_tell": 1}, "mean_difference": 0.693, "mean_absolute_difference_as_percent_of_the_mean_size": 31.0, "mean_absolute_difference_in_changes_between_members_as_percent_of_their_mean_size": 308.3}}}, {"quantity": "the peak of the total cross section for ionisation by electrons, in Å²", "methods_and_checks": ["The binary-encounter-Bethe (BEB) model, on PySCF's Hartree–Fock orbitals with its threshold moved to DFT's ionisation energy, or on G₀W₀'s levels from ωB97X-D3(BJ). Both have core potentials beyond Ne. On 1 measured peak cross section of a transition metal's compound, BEB on Hartree–Fock's levels is off by 0.30 Å² (2.0%), but that is too few to judge."], "members": [{"member": "Fe(CO)4", "note": "The methods disagree on the spin of Fe(CO)4: the singlet is lower in B2GP-PLYP-D3(BJ), by up to 1.11 eV. The relaxed Fe(CO)4 is taken as the triplet in every method. In the reference determinant of B2GP-PLYP-D3(BJ), Fe(CO)4 is a mixture of spins (⟨S²⟩ is 2.44, against 2.00 for a pure triplet), which makes B2GP-PLYP-D3(BJ) less sure.", "BEB on Hartree–Fock's levels": 12.8, "BEB on G₀W₀'s levels": 16.0}, {"member": "FeI(CO)4", "BEB on Hartree–Fock's levels": 17.5, "BEB on G₀W₀'s levels": 20.2}, {"member": "FeI2(CO)4", "BEB on Hartree–Fock's levels": 22.8, "BEB on G₀W₀'s levels": 25.2}], "agreement": {"BEB on G₀W₀'s levels against BEB on Hartree–Fock's levels": {"on_each_member's_sign": {"agree": 3, "disagree": 0}, "on_each_pair's_order": {"agree": 3, "disagree": 0}, "mean_difference": 2.77, "mean_absolute_difference_as_percent_of_the_mean_size": 15.6, "mean_absolute_difference_in_changes_between_members_as_percent_of_their_mean_size": 8.0}}}, {"quantity": "the mean static electronic polarisability, in Å³", "methods_and_checks": ["ωB97M-V without its VV10 term, in PySCF, with all electrons in x2c-TZVPPall and diffuse functions. The polarisability is the electronic part alone, from the dipole in small static fields. The check that follows covers only the members that are marked as within it. On 16 measured polarisabilities (of hydrides, halides, three metallocenes and OsO4), ωB97M-V is off by a mean of 0.31 Å³ (3.6%), which passes the limit of 6% that was set beforehand, as do its trends."], "members": [{"member": "Fe(CO)4", "note": "The methods disagree on the spin of Fe(CO)4: the singlet is lower in B2GP-PLYP-D3(BJ), by up to 1.11 eV. The relaxed Fe(CO)4 is taken as the triplet in every method. In the reference determinant of B2GP-PLYP-D3(BJ), Fe(CO)4 is a mixture of spins (⟨S²⟩ is 2.44, against 2.00 for a pure triplet), which makes B2GP-PLYP-D3(BJ) less sure.", "ωB97M-V": 14.2}, {"member": "FeI(CO)4", "ωB97M-V": 18.5}, {"member": "FeI2(CO)4", "ωB97M-V": 23.1}]}]}